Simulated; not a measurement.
{"formula": "CsRb2Np3S8", "space_group": "R3m", "property": "electric field gradients and quadrupole couplings", "method": {"name": "r²SCAN+rVV10", "program": "dft", "known_error": "In our tests on 74 crystals, none a known magnet or with a U, 83 quadrupole couplings lay typically 10% from the measured ones, but small ones can be far off, and in four salts with nearly degenerate d orbitals Fe's Mössbauer splittings were mostly 1.6 to 3 times too large."}, "notes": ["The gradients are for atoms at rest. Vzz is the tensor's principal value of largest size. A coupling is the size of eQVzz/h, for the isotope's tabulated quadrupole moment Q (Stone, IAEA, INDC(NDS)-0833, 2021). A site's number counts its element's sites in the structure's order.", "Spin–orbit coupling is left out, which can move the gradients at and beside Np. In our tests it moved some heavy elements' by next to nothing, and Bi's in Bi₂Se₃ by over half.", "The remaining notes are on the crystal's structure and ground state.", "A partly filled 5f shell has several states in r²SCAN, and a calculation can end in one that is up to 0.1 eV per atom above the lowest, with another gap and another ranking of the magnetic orders.", "The ground state's moments on neptunium are the spins alone, without the orbital moments that spin–orbit coupling brings. The real moments on neptunium, and their order, may be quite different, or they may vanish.", "r²SCAN puts the filled 5f levels of neptunium too high and the empty ones too low, so the real gap may be much wider than r²SCAN's.", "r²SCAN+rVV10 can choose the wrong magnetic order, or give one to a crystal that really has none."], "caution": "Some of these results are doubtful; see the notes after them.", "values": {"sites": {"Cs": {"Vzz_1e21_V_per_m2": -11.6, "asymmetry": 0.05, "isotope": "133Cs", "quadrupole_coupling_size_MHz": 0.962, "highest_NQR_line_MHz": 0.206}, "Rb1": {"Vzz_1e21_V_per_m2": -4.64, "asymmetry": 0.0, "Vzz_axis": "along c (towards a neighbouring S)", "isotope": "87Rb", "quadrupole_coupling_size_MHz": 15.0, "highest_NQR_line_MHz": 7.48}, "Rb2": {"Vzz_1e21_V_per_m2": -7.19, "asymmetry": 0.09, "Vzz_axis": "along c", "isotope": "87Rb", "quadrupole_coupling_size_MHz": 23.2, "highest_NQR_line_MHz": 11.6}, "Np": {"Vzz_1e21_V_per_m2": null}, "S1": {"Vzz_1e21_V_per_m2": 1.45, "asymmetry": 0.66, "isotope": "33S", "quadrupole_coupling_size_MHz": 2.44, "highest_NQR_line_MHz": 1.3}, "S2": {"Vzz_1e21_V_per_m2": -1.54, "asymmetry": 0.86, "isotope": "33S", "quadrupole_coupling_size_MHz": 2.58, "highest_NQR_line_MHz": 1.44}, "S3": {"Vzz_1e21_V_per_m2": -2.31, "asymmetry": 0.56, "isotope": "33S", "quadrupole_coupling_size_MHz": 3.88, "highest_NQR_line_MHz": 2.04}, "S4": {"Vzz_1e21_V_per_m2": -2.43, "asymmetry": 0.55, "isotope": "33S", "quadrupole_coupling_size_MHz": 4.07, "highest_NQR_line_MHz": 2.14}}}, "structure": {"cell": {"a": 8.191, "c": 23.92}, "sites": [["Cs", "3a", 0, 0, 0], ["Rb", "3a", 0, 0, 0.2718], ["Rb", "3a", 0, 0, 0.638], ["Np", "9b", 0.1662, 0.8338, 0.4712], ["S", "3a", 0, 0, 0.4106], ["S", "3a", 0, 0, 0.8623], ["S", "9b", 0.1481, 0.8519, 0.7468], ["S", "9b", 0.1842, 0.8158, 0.1965]], "relaxed_in": "r²SCAN+rVV10", "starting_structure": "a calculated one from the Alexandria database"}, "ground_state": {"method": "r²SCAN+rVV10", "program": "dft", "energy_above_hull_meV_per_atom": 108, "magnetic_order": "ferrimagnetic"}, "notes_on_the_results": {"notes": ["In 10²¹ V/m², Vzz comes out as +25.7 (asymmetry 0.69) at Np. That isn't given as a value, since the f shell may be partly filled, and this calculation can't be relied on for which of its orbitals are filled.", "The gradients are those of the magnetic state, whose order, uneven filling of the orbitals or slight distortion can give a site a gradient or an asymmetry that the structure's symmetry forbids. Where it makes a site's atoms differ, the largest is given. Vzz runs from −22.9 to +25.7 at Np, from +1.24 to +1.45 at S1, from −1.54 to −1.44 at S2, from −2.31 to −1.89 at S3 and from −2.43 to −1.95 at S4. An NQR line leaves out the hyperfine field of that order, which would split it.", "Where the asymmetry is near 1, Vzz's sign and axis say little.", "The remaining notes are on the crystal's structure and ground state.", "In its magnetic order, a distortion shifts atoms by up to 0.08 Å, which is averaged out in the structure that is given."]}, "run_times": {"this_property": ["r²SCAN+rVV10 single point with electric field gradients, with its SCF unconverged (28 atoms, 48 k-points, spin-polarised): 27 min on 16 vCPUs (Intel Xeon).", "r²SCAN+rVV10 single point with electric field gradients (28 atoms, 48 k-points, spin-polarised): 24 min on 32 vCPUs (Intel Xeon).", "Together these used 20 vCPU-hours."]}}